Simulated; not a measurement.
{"material": "amorphous Sr₀.₆Ta₀.₄O₁.₆ on Si", "family": "amorphous insulators on silicon, germanium and other cubic channels", "design": {"channel": "Si", "host": "Sr", "guest": "Ta", "share": 0.4, "nitrogen": 0}, "what": "one periodic stack of amorphous Sr₀.₆Ta₀.₄O₁.₆ and Si(001), with two interfaces", "formula": "Sr24Ta16O80Si88", "method": "A stack is periodic, with two abrupt interfaces on Si(001), and has no native oxide, interlayer, hydrogen or fixed charge. The insulator has just enough extra anions to take the electrons of the faces' cut bonds. The insulator was melted and quenched between the faces by the learned potential PET-MAD, with every mass set to 25 u, under restraints that keep the channel whole, its back bonds free of anions, the anions apart and the film unpolarised. Then r²SCAN relaxed it for up to about eight steps at one k-point, with the channel's inner planes held, and lined up the two sides by the potentials at their atoms. The insulator's edges are medians over 6 cells of the glass alone, which PET-MAD quenched and r²SCAN relaxed. They are from PBE0 with 1/ε∞ of exact exchange, in one snapshot of PET-MAD's zero-point and 300 K vibrations. The channel's edges are HSE06's at r²SCAN's lattice, with the valence edge raised as spin–orbit coupling raises r²SCAN's. The code is our DFT code, but for the channel's lattice and spin–orbit shift and the glass's ε∞, which are VASP's.", "check_against_measurements": {"summary": "This method failed its check, against internal photoemission from one group on 12 channels and photoemission from seven groups on silicon. Between channels, a change in the insulator's conduction edge over the channel's valence edge was 0.68 eV off (root mean square), where 0.5 was allowed and predicting no change gives 0.70. A change of insulator was 0.69 eV off for electrons, against 0.64, and 0.87 for holes, against 0.92. Without silica, both were about twice as far off as predicting no change. Against internal photoemission, the conduction edges of insulators other than silica lay 0.5 eV too low on silicon, on average, and 0.5 eV too high on germanium. Barriers for holes were 0.7 eV too high on average, and Al₂O₃'s and HfO₂'s on silicon 0.9 to 2.3 eV too high. Nine of the alloy channels weren't compared, SiGe among them. The channel's gap, which the barrier for electrons subtracts, is unchecked, as are the density, the permittivity and the bonds.", "properties": {}}, "caveats": ["The potential feels no long-range field, and it sets where the ions near the interface end up, and so the interface's dipole. Melting eight pairs again in r²SCAN moved their mean barriers by up to 0.7 eV, and the standard errors leave that out.", "A stack has a gap if r²SCAN gives it over 0.3 eV at its one k-point. The others are averaged in, and the mean is unsound if they are the majority.", "By our own rule, a cell is partly crystallised if its cations' strongest Bragg peak is over half a perfect crystal's. Glassy ones have 0.15 to 0.4 of it, and some lie between.", "The hybrid's gaps of these glasses can miss those of real films by about 2 eV either way. Silica's is 9.9 eV against a measured 8.9 (Afanas'ev and Stesmans, 2000)."], "this_stack": {"electron_barrier_ev": 1.058, "hole_barrier_ev": 3.991, "r2scan_gap_at_one_k_point_ev": 1.069}, "mean_of_all_stacks": {"electron_barrier_ev": 1.195, "hole_barrier_ev": 3.852, "percent_with_a_gap": 100.0}, "partly_crystallised": false, "strongest_bragg_peak_of_the_cations": 0.229, "mean_atom_of_the_channel_faces": {"bonds_to_insulator_anions": 2.0, "bonds_to_insulator_cations": 0.0, "bonds_along_the_face": 0.0, "share_with_under_four_bonds": 0.0}, "largest_force_left_ev_angstrom": 0.115, "quench_ps": 13.8, "structure_from_learned_potential": {"lattice_angstrom": [[10.88, 0.0, 0.0], [0.0, 10.88, 0.0], [0.0, 0.0, 33.606]], "sites_fractional": [["Si", 0.963, 0.9779, 0.4106], ["Si", 0.2651, 0.2627, 0.4073], ["Si", 0.9918, 0.4649, 0.4113], ["Si", 0.2635, 0.774, 0.4077], ["Si", 0.4834, 0.972, 0.4065], ["Si", 0.7639, 0.2695, 0.4086], ["Si", 0.4707, 0.4856, 0.4061], ["Si", 0.7637, 0.7618, 0.4044], ["Si", 0.1237, 0.3672, 0.3652], ["Si", 0.3789, 0.1233, 0.3665], ["Si", 0.1173, 0.8792, 0.3683], ["Si", 0.3658, 0.6273, 0.3655], ["Si", 0.6241, 0.3799, 0.3676], ["Si", 0.8675, 0.1237, 0.3669], ["Si", 0.6226, 0.8689, 0.3637], ["Si", 0.8853, 0.619, 0.3693], ["Si", 0.9973, 0.2439, 0.3247], ["Si", 0.2467, 0.0016, 0.3259], ["Si", 0.0015, 0.748, 0.3259], ["Si", 0.2453, 0.4983, 0.3246], ["Si", 0.5024, 0.2506, 0.3253], ["Si", 0.7463, 0.9997, 0.3244], ["Si", 0.497, 0.7455, 0.3238], ["Si", 0.752, 0.5033, 0.3262], ["Si", 0.125, 0.125, 0.2833], ["Si", 0.375, 0.375, 0.2833], ["Si", 0.125, 0.625, 0.2833], ["Si", 0.375, 0.875, 0.2833], ["Si", 0.625, 0.125, 0.2833], ["Si", 0.875, 0.375, 0.2833], ["Si", 0.625, 0.625, 0.2833], ["Si", 0.875, 0.875, 0.2833], ["Si", 0.0, 0.0, 0.2428], ["Si", 0.25, 0.25, 0.2428], ["Si", 0.0, 0.5, 0.2428], ["Si", 0.25, 0.75, 0.2428], ["Si", 0.5, 0.0, 0.2428], ["Si", 0.75, 0.25, 0.2428], ["Si", 0.5, 0.5, 0.2428], ["Si", 0.75, 0.75, 0.2428], ["Si", 0.125, 0.375, 0.2023], ["Si", 0.375, 0.125, 0.2023], ["Si", 0.125, 0.875, 0.2023], ["Si", 0.375, 0.625, 0.2023], ["Si", 0.625, 0.375, 0.2023], ["Si", 0.875, 0.125, 0.2023], ["Si", 0.625, 0.875, 0.2023], ["Si", 0.875, 0.625, 0.2023], ["Si", 0.0, 0.25, 0.1619], ["Si", 0.25, 0.0, 0.1619], ["Si", 0.0, 0.75, 0.1619], ["Si", 0.25, 0.5, 0.1619], ["Si", 0.5, 0.25, 0.1619], ["Si", 0.75, 0.0, 0.1619], ["Si", 0.5, 0.75, 0.1619], ["Si", 0.75, 0.5, 0.1619], ["Si", 0.125, 0.125, 0.1214], ["Si", 0.375, 0.375, 0.1214], ["Si", 0.125, 0.625, 0.1214], ["Si", 0.375, 0.875, 0.1214], ["Si", 0.625, 0.125, 0.1214], ["Si", 0.875, 0.375, 0.1214], ["Si", 0.625, 0.625, 0.1214], ["Si", 0.875, 0.875, 0.1214], ["Si", 0.0007, 0.0019, 0.0819], ["Si", 0.2523, 0.2455, 0.0807], ["Si", 0.0013, 0.5026, 0.0803], ["Si", 0.2472, 0.7479, 0.0811], ["Si", 0.4999, 0.0009, 0.08], ["Si", 0.7478, 0.2513, 0.0817], ["Si", 0.5005, 0.5016, 0.0809], ["Si", 0.7499, 0.7464, 0.0813], ["Si", 0.125, 0.3695, 0.042], ["Si", 0.3759, 0.1244, 0.0373], ["Si", 0.1178, 0.8714, 0.0413], ["Si", 0.3694, 0.6199, 0.0406], ["Si", 0.6292, 0.3795, 0.0405], ["Si", 0.8765, 0.1293, 0.0429], ["Si", 0.6228, 0.8682, 0.0416], ["Si", 0.8734, 0.6266, 0.0389], ["Si", 0.9882, 0.2623, 0.0006], ["Si", 0.2632, 0.9689, 0.0008], ["Si", 0.9653, 0.7797, 0.9983], ["Si", 0.2585, 0.4761, 0.0003], ["Si", 0.4853, 0.2792, 0.0006], ["Si", 0.7615, 0.9895, 0.0065], ["Si", 0.4807, 0.7592, 0.0013], ["Si", 0.778, 0.4755, 0.9989], ["O", 0.1868, 0.0769, 0.7399], ["Ta", 0.2923, 0.1983, 0.5453], ["Ta", 0.7785, 0.1886, 0.5754], ["Ta", 0.6333, 0.1198, 0.9196], ["Sr", 0.8438, 0.6194, 0.7425], ["O", 0.2441, 0.5884, 0.7136], ["O", 0.6537, 0.5971, 0.7855], ["O", 0.0448, 0.2046, 0.961], ["O", 0.8031, 0.3284, 0.782], ["O", 0.9077, 0.2999, 0.5967], ["O", 0.3646, 0.343, 0.5248], ["Sr", 0.7382, 0.9974, 0.4843], ["O", 0.9258, 0.1914, 0.8399], ["O", 0.1098, 0.6322, 0.8764], ["Ta", 0.7652, 0.2905, 0.8342], ["Sr", 0.6507, 0.1942, 0.7426], ["Sr", 0.5454, 0.4971, 0.922], ["O", 0.7076, 0.2151, 0.4488], ["O", 0.2096, 0.8542, 0.551], ["Ta", 0.7364, 0.9174, 0.6038], ["O", 0.6262, 0.9566, 0.7464], ["O", 0.3707, 0.8633, 0.9925], ["O", 0.6636, 0.1559, 0.8194], ["O", 0.0102, 0.462, 0.7355], ["O", 0.6362, 0.2777, 0.5862], ["Sr", 0.0736, 0.1439, 0.6178], ["O", 0.3611, 0.6359, 0.8923], ["O", 0.3707, 0.3765, 0.9881], ["O", 0.3071, 0.508, 0.8187], ["O", 0.6815, 0.0302, 0.5633], ["O", 0.4962, 0.544, 0.4498], ["Ta", 0.656, 0.4855, 0.6605], ["O", 0.8032, 0.5064, 0.6318], ["Sr", 0.1757, 0.8451, 0.7333], ["O", 0.0135, 0.7386, 0.9553], ["O", 0.4416, 0.6441, 0.5201], ["O", 0.1256, 0.1768, 0.5386], ["O", 0.692, 0.0665, 0.9722], ["O", 0.6933, 0.699, 0.441], ["O", 0.5141, 0.4803, 0.6309], ["Sr", 0.9604, 0.5035, 0.923], ["O", 0.5553, 0.872, 0.825], ["Ta", 0.5918, 0.6622, 0.489], ["Sr", 0.5283, 0.8255, 0.8944], ["Sr", 0.4873, 0.2206, 0.4674], ["O", 0.8405, 0.0707, 0.6163], ["O", 0.7234, 0.2421, 0.8949], ["O", 0.3057, 0.1875, 0.6004], ["O", 0.8713, 0.6704, 0.8189], ["Ta", 0.8995, 0.9509, 0.694], ["O", 0.4275, 0.1303, 0.7003], ["O", 0.4365, 0.304, 0.764], ["Ta", 0.9723, 0.4538, 0.6198], ["Ta", 0.4905, 0.9235, 0.7772], ["O", 0.7083, 0.9787, 0.8979], ["O", 0.9334, 0.8296, 0.7309], ["O", 0.8529, 0.875, 0.4226], ["Sr", 0.0629, 0.7563, 0.5889], ["O", 0.2131, 0.7339, 0.4505], ["O", 0.8333, 0.1843, 0.5243], ["O", 0.3768, 0.0728, 0.5202], ["O", 0.6488, 0.3364, 0.6857], ["Sr", 0.2706, 0.5415, 0.4805], ["Ta", 0.7199, 0.5628, 0.835], ["Sr", 0.194, 0.9455, 0.4864], ["Ta", 0.2669, 0.5085, 0.8703], ["O", 0.4082, 0.8045, 0.7472], ["O", 0.8708, 0.8981, 0.9878], ["O", 0.5781, 0.8501, 0.6138], ["O", 0.974, 0.8769, 0.8632], ["O", 0.1523, 0.1193, 0.8831], ["O", 0.3698, 0.374, 0.4205], ["O", 0.6464, 0.6112, 0.6979], ["Sr", 0.7711, 0.9563, 0.8294], ["O", 0.8803, 0.3622, 0.4213], ["O", 0.1221, 0.7692, 0.7983], ["O", 0.6233, 0.4081, 0.8408], ["O", 0.2077, 0.9863, 0.9566], ["O", 0.8654, 0.0948, 0.7217], ["O", 0.3631, 0.3771, 0.8896], ["Sr", 0.2296, 0.7358, 0.9409], ["O", 0.4004, 0.0693, 0.7835], ["O", 0.6178, 0.8196, 0.5091], ["O", 0.0859, 0.3518, 0.6507], ["O", 0.0428, 0.5318, 0.5788], ["Sr", 0.5634, 0.819, 0.6855], ["O", 0.033, 0.5743, 0.6607], ["Ta", 0.023, 0.7331, 0.8392], ["O", 0.0439, 0.9596, 0.6653], ["Sr", 0.4457, 0.2437, 0.8334], ["O", 0.6517, 0.6501, 0.8755], ["O", 0.9994, 0.0313, 0.4539], ["O", 0.8475, 0.8134, 0.5833], ["Sr", 0.0127, 0.235, 0.7516], ["O", 0.8468, 0.449, 0.8568], ["Sr", 0.4262, 0.5373, 0.7593], ["Ta", 0.1316, 0.4713, 0.6978], ["O", 0.7419, 0.5214, 0.9556], ["O", 0.2278, 0.2056, 0.4499], ["O", 0.8923, 0.3767, 0.9892], ["Sr", 0.4783, 0.2437, 0.6405], ["O", 0.6797, 0.555, 0.5183], ["O", 0.368, 0.8803, 0.4195], ["O", 0.5355, 0.2481, 0.9565], ["O", 0.1943, 0.5247, 0.9602], ["Sr", 0.0053, 0.2498, 0.4795], ["Sr", 0.9959, 0.0036, 0.9263], ["Sr", 0.4383, 0.8599, 0.5518], ["O", 0.7622, 0.8934, 0.6642], ["Sr", 0.2903, 0.2, 0.9337], ["O", 0.1161, 0.3879, 0.8792], ["Sr", 0.5276, 0.4656, 0.5586], ["Ta", 0.3223, 0.1868, 0.739], ["O", 0.513, 0.7066, 0.9583], ["Ta", 0.0902, 0.2394, 0.8514], ["O", 0.1794, 0.2441, 0.8059], ["O", 0.2234, 0.3224, 0.7165], ["O", 0.5429, 0.0193, 0.447], ["O", 0.0663, 0.4726, 0.4524], ["O", 0.4771, 0.0899, 0.8987]]}, "structure_after_r2scan": {"lattice_angstrom": [[10.88, 0.0, 0.0], [0.0, 10.88, 0.0], [0.0, 0.0, 33.606]], "sites_fractional": [["Si", 0.9655, 0.9824, 0.4074], ["Si", 0.2674, 0.2662, 0.4046], ["Si", 0.9947, 0.4695, 0.4082], ["Si", 0.2662, 0.7783, 0.4058], ["Si", 0.4872, 0.9753, 0.403], ["Si", 0.7678, 0.2734, 0.4062], ["Si", 0.4719, 0.4904, 0.4036], ["Si", 0.7656, 0.7672, 0.4005], ["Si", 0.1246, 0.3692, 0.3633], ["Si", 0.3802, 0.1262, 0.3647], ["Si", 0.119, 0.8813, 0.367], ["Si", 0.3655, 0.6299, 0.3641], ["Si", 0.6254, 0.3833, 0.3665], ["Si", 0.8684, 0.1268, 0.3651], ["Si", 0.6235, 0.8711, 0.3609], ["Si", 0.8869, 0.622, 0.3679], ["Si", 0.9984, 0.2453, 0.3235], ["Si", 0.2482, 0.0026, 0.3249], ["Si", 0.003, 0.7496, 0.3249], ["Si", 0.2467, 0.4992, 0.3235], ["Si", 0.5042, 0.2528, 0.3244], ["Si", 0.7483, 0.0014, 0.323], ["Si", 0.4971, 0.746, 0.3227], ["Si", 0.7539, 0.505, 0.3253], ["Si", 0.125, 0.125, 0.2833], ["Si", 0.375, 0.375, 0.2833], ["Si", 0.125, 0.625, 0.2833], ["Si", 0.375, 0.875, 0.2833], ["Si", 0.625, 0.125, 0.2833], ["Si", 0.875, 0.375, 0.2833], ["Si", 0.625, 0.625, 0.2833], ["Si", 0.875, 0.875, 0.2833], ["Si", 0.0, 0.0, 0.2428], ["Si", 0.25, 0.25, 0.2428], ["Si", 0.0, 0.5, 0.2428], ["Si", 0.25, 0.75, 0.2428], ["Si", 0.5, 0.0, 0.2428], ["Si", 0.75, 0.25, 0.2428], ["Si", 0.5, 0.5, 0.2428], ["Si", 0.75, 0.75, 0.2428], ["Si", 0.125, 0.375, 0.2023], ["Si", 0.375, 0.125, 0.2023], ["Si", 0.125, 0.875, 0.2023], ["Si", 0.375, 0.625, 0.2023], ["Si", 0.625, 0.375, 0.2023], ["Si", 0.875, 0.125, 0.2023], ["Si", 0.625, 0.875, 0.2023], ["Si", 0.875, 0.625, 0.2023], ["Si", 0.0, 0.25, 0.1619], ["Si", 0.25, 0.0, 0.1619], ["Si", 0.0, 0.75, 0.1619], ["Si", 0.25, 0.5, 0.1619], ["Si", 0.5, 0.25, 0.1619], ["Si", 0.75, 0.0, 0.1619], ["Si", 0.5, 0.75, 0.1619], ["Si", 0.75, 0.5, 0.1619], ["Si", 0.125, 0.125, 0.1214], ["Si", 0.375, 0.375, 0.1214], ["Si", 0.125, 0.625, 0.1214], ["Si", 0.375, 0.875, 0.1214], ["Si", 0.625, 0.125, 0.1214], ["Si", 0.875, 0.375, 0.1214], ["Si", 0.625, 0.625, 0.1214], ["Si", 0.875, 0.875, 0.1214], ["Si", 0.0022, 0.0003, 0.0815], ["Si", 0.2507, 0.2471, 0.081], ["Si", 0.0013, 0.5027, 0.0802], ["Si", 0.2491, 0.7463, 0.0807], ["Si", 0.5004, 0.0005, 0.0797], ["Si", 0.7501, 0.2494, 0.081], ["Si", 0.5017, 0.5003, 0.0802], ["Si", 0.7481, 0.749, 0.0806], ["Si", 0.1274, 0.3724, 0.0412], ["Si", 0.3718, 0.1236, 0.0381], ["Si", 0.1197, 0.869, 0.0409], ["Si", 0.3735, 0.6218, 0.0392], ["Si", 0.6296, 0.3765, 0.0394], ["Si", 0.8811, 0.1286, 0.0418], ["Si", 0.6255, 0.8741, 0.0392], ["Si", 0.872, 0.6261, 0.0391], ["Si", 0.9911, 0.2653, 0.9995], ["Si", 0.2624, 0.97, 0.0004], ["Si", 0.9687, 0.7749, 0.9982], ["Si", 0.264, 0.4757, 0.9989], ["Si", 0.4828, 0.2729, 0.0013], ["Si", 0.7697, 0.9913, 0.0034], ["Si", 0.4826, 0.7646, 0.9997], ["Si", 0.7779, 0.476, 0.9982], ["O", 0.2057, 0.085, 0.7325], ["Ta", 0.3095, 0.2035, 0.5402], ["Ta", 0.7955, 0.1928, 0.5719], ["Ta", 0.6208, 0.1144, 0.9175], ["Sr", 0.8669, 0.6342, 0.7407], ["O", 0.2701, 0.59, 0.7071], ["O", 0.6718, 0.6053, 0.78], ["O", 0.046, 0.2149, 0.958], ["O", 0.8363, 0.3058, 0.7782], ["O", 0.9329, 0.2989, 0.5913], ["O", 0.381, 0.3488, 0.5207], ["Sr", 0.7456, 0.0042, 0.4801], ["O", 0.9079, 0.1823, 0.8513], ["O", 0.1162, 0.6371, 0.8753], ["Ta", 0.7688, 0.2837, 0.8284], ["Sr", 0.681, 0.188, 0.7344], ["Sr", 0.5418, 0.5026, 0.9253], ["O", 0.7144, 0.2188, 0.4469], ["O", 0.2164, 0.8707, 0.5491], ["Ta", 0.7493, 0.9195, 0.5975], ["O", 0.642, 0.9557, 0.7378], ["O", 0.3718, 0.8675, 0.9897], ["O", 0.672, 0.149, 0.8091], ["O", 0.0264, 0.4725, 0.7233], ["O", 0.6576, 0.2887, 0.583], ["Sr", 0.0978, 0.1419, 0.6103], ["O", 0.3636, 0.6361, 0.8914], ["O", 0.3764, 0.3762, 0.9856], ["O", 0.3037, 0.5165, 0.8174], ["O", 0.6945, 0.039, 0.559], ["O", 0.4983, 0.5496, 0.4472], ["Ta", 0.6908, 0.4917, 0.6551], ["O", 0.8368, 0.5089, 0.6249], ["Sr", 0.1919, 0.8546, 0.7322], ["O", 0.0172, 0.7259, 0.9556], ["O", 0.448, 0.6505, 0.5177], ["O", 0.1422, 0.1838, 0.5347], ["O", 0.7188, 0.0694, 0.9657], ["O", 0.6936, 0.7054, 0.437], ["O", 0.5458, 0.497, 0.627], ["Sr", 0.9725, 0.5104, 0.9269], ["O", 0.5711, 0.8726, 0.8193], ["Ta", 0.5963, 0.671, 0.4855], ["Sr", 0.5279, 0.8215, 0.8897], ["Sr", 0.4947, 0.2248, 0.4613], ["O", 0.8552, 0.0709, 0.6119], ["O", 0.6733, 0.2406, 0.8846], ["O", 0.3292, 0.1895, 0.595], ["O", 0.8797, 0.6683, 0.8191], ["Ta", 0.9207, 0.9538, 0.6833], ["O", 0.4553, 0.1482, 0.6946], ["O", 0.4332, 0.3096, 0.7636], ["Ta", 0.0026, 0.4559, 0.6099], ["Ta", 0.5109, 0.9262, 0.7712], ["O", 0.6991, 0.9764, 0.8941], ["O", 0.9564, 0.8386, 0.7221], ["O", 0.8545, 0.8801, 0.4188], ["Sr", 0.0749, 0.7618, 0.586], ["O", 0.2175, 0.741, 0.4493], ["O", 0.8483, 0.1887, 0.5208], ["O", 0.3894, 0.0776, 0.5143], ["O", 0.6752, 0.344, 0.6808], ["Sr", 0.2718, 0.5478, 0.479], ["Ta", 0.7241, 0.5586, 0.8304], ["Sr", 0.198, 0.9548, 0.4831], ["Ta", 0.2706, 0.5081, 0.8695], ["O", 0.4239, 0.8085, 0.7422], ["O", 0.8764, 0.8935, 0.9856], ["O", 0.591, 0.8538, 0.6083], ["O", 0.9797, 0.88, 0.8625], ["O", 0.1538, 0.1257, 0.8801], ["O", 0.3709, 0.3786, 0.4171], ["O", 0.69, 0.6188, 0.6917], ["Sr", 0.7825, 0.9612, 0.8307], ["O", 0.8845, 0.3659, 0.4184], ["O", 0.1201, 0.7737, 0.7951], ["O", 0.6302, 0.4039, 0.8247], ["O", 0.2033, 0.9915, 0.9566], ["O", 0.8899, 0.1024, 0.7083], ["O", 0.3711, 0.376, 0.8861], ["Sr", 0.2345, 0.7351, 0.9422], ["O", 0.4161, 0.0697, 0.7762], ["O", 0.6216, 0.8287, 0.5054], ["O", 0.1185, 0.3579, 0.641], ["O", 0.0651, 0.5319, 0.5671], ["Sr", 0.5816, 0.8119, 0.6797], ["O", 0.0729, 0.5826, 0.6481], ["Ta", 0.0297, 0.7371, 0.8386], ["O", 0.0624, 0.9521, 0.6529], ["Sr", 0.4624, 0.2349, 0.8326], ["O", 0.6429, 0.6355, 0.8706], ["O", 0.0015, 0.0359, 0.451], ["O", 0.8589, 0.8183, 0.5748], ["Sr", 0.0321, 0.2451, 0.7418], ["O", 0.845, 0.44, 0.8524], ["Sr", 0.4355, 0.5385, 0.7607], ["Ta", 0.1559, 0.4794, 0.6884], ["O", 0.7439, 0.521, 0.9542], ["O", 0.2316, 0.2091, 0.4476], ["O", 0.8928, 0.3778, 0.9881], ["Sr", 0.4956, 0.2628, 0.6353], ["O", 0.6901, 0.5669, 0.5138], ["O", 0.373, 0.8831, 0.4164], ["O", 0.5281, 0.2275, 0.9574], ["O", 0.2022, 0.519, 0.9573], ["Sr", 0.015, 0.2569, 0.4759], ["Sr", 0.9952, 0.0122, 0.9269], ["Sr", 0.4434, 0.8673, 0.5482], ["O", 0.7796, 0.8895, 0.6571], ["Sr", 0.2864, 0.2, 0.9331], ["O", 0.1177, 0.3931, 0.8786], ["Sr", 0.5439, 0.4743, 0.5541], ["Ta", 0.3425, 0.1938, 0.7326], ["O", 0.5143, 0.7122, 0.9561], ["Ta", 0.0746, 0.2444, 0.8526], ["O", 0.1429, 0.2467, 0.8038], ["O", 0.2435, 0.3269, 0.7082], ["O", 0.5517, 0.0234, 0.4426], ["O", 0.0711, 0.4783, 0.4491], ["O", 0.4664, 0.0697, 0.8985]]}, "definitions": "The barrier for holes is the channel's valence edge less the insulator's, and that for electrons is the insulator's conduction edge less the channel's. By our own rule, the glass's valence edge passes over one filled level for every 20 anions, which in oxides usually puts it 0.2 to 0.7 eV under the highest, and with nitrogen can put it further. Its conduction edge passes over up to as many empty levels that are spread over fewer than ten atoms.", "run_times": ["r²SCAN and HSE06 on the channel's crystal in our DFT code (8 atoms): 26 s on 16 vCPUs (Intel Xeon).", "melt, quench and vibrations of the glass with PET-MAD, 6 runs (104 atoms): 2,223 to 2,954 s each on 4 vCPUs (AMD EPYC).", "r²SCAN relaxation of the glass in our DFT code, 6 runs (104 atoms): 167 to 684 s each on 16 vCPUs (AMD EPYC).", "levels of the glass in our DFT code, once with HSE06 and twice with dielectric-dependent PBE0, 6 runs (104 atoms): 292 to 450 s each on 16 vCPUs (AMD EPYC).", "melt and quench of the insulator on the channel with PET-MAD, 10 runs (208 atoms): 843 to 2,215 s each on 16 vCPUs (AMD EPYC, Intel Xeon).", "r²SCAN relaxation of the stack in our DFT code, 10 runs (208 atoms): 135 to 441 s each on 16 vCPUs (AMD EPYC, Intel Xeon)."]}